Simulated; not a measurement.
{"formula": "Sn3GeO8", "space_group": "Immm", "property": "surface energy and band edges", "of": {"face": "(0 1 1)", "terminations": ["2 O, with SnGe at 0.88 Å beneath it as cut", "2 O, with 2 Sn at 0.94 Å beneath it as cut"]}, "method": {"name": "r²SCAN on a slab, with HSE06 for the band edges that are marked so", "program": "dft", "known_error": "In our tests on ten faces, ionisation energies were on average 0.4 eV off in HSE06 and 0.8 in r²SCAN, and up to 1.1 and 1.7 too low (MgO), and seven faces' affinities 0.3 and 0.4 eV off on average, and up to 0.9 and 1.2; the surface energy is untested."}, "notes": ["The cut breaks 10.3 Sn–O (2.00 to 2.07 Å) and 3.4 Ge–O (1.96 Å) bonds per nm², for the two new faces together.", "The slab's two sides differ, so its energy and stress are their means, and any pair of numbers is in the order of the terminations.", "The slab is bare and stoichiometric. A learned potential (PET-OMat) chose its cut and starting positions, from which r²SCAN relaxed it, with its middle held. A reconstruction may have been missed.", "The values leave out spin–orbit coupling.", "The remaining notes are on the crystal's structure and ground state.", "The gap of an oxide of Zn, Cd, In or tetravalent Sn in r²SCAN is often half the real one."], "values": {"mean_surface_energy_J_per_m2": 1.34, "ionisation_energy_eV": [8.27, 8.39], "electron_affinity_eV": [6.5, 6.62], "ionisation_energy_hse06_eV": [9.18, 9.32], "electron_affinity_hse06_eV": [6.31, 6.44], "mean_tensile_surface_stress_averaged_over_directions_N_per_m": 2.1, "outer_atoms_move_out_from_slab_middle_A": [{"O": 0.11}, {"O": 0.14}]}, "structure": {"cell": {"a": 6.239, "b": 6.609, "c": 6.627}, "sites": [["Sn", "2a", 0, 0, 0], ["Sn", "4f", 0.2494, 0.5, 0], ["Ge", "2b", 0, 0.5, 0.5], ["O", "4g", 0, 0.3028, 0], ["O", "4h", 0, 0.2028, 0.5], ["O", "8m", 0.2675, 0, 0.1874]], "relaxed_in": "r²SCAN", "starting_structure": "an ordered model of a disordered alloy, made by putting other elements into a structure from the Materials Project or the Crystallography Open Database and relaxing it with the learned potential PET-OMat", "slab": {"atoms": 60, "thickness_A": 23.4, "surface_cell": {"a": 5.62, "b": 5.62, "gamma": 112.6}}}, "ground_state": {"method": "r²SCAN", "program": "dft", "energy_above_hull_meV_per_atom": 35, "magnetic_order": "none"}, "run_times": {"this_property": ["The learned potential PET-OMat, first guess at the structure, which DFT may not use (12 atoms): 9 s on 4 vCPUs (AMD EPYC).", "The learned potential PET-OMat, screening and relaxations of candidate slabs, 3 runs (at most 128 atoms): from 78 s (1 face) to 6.4 min (13 faces) on 16 vCPUs, summing to 10 min.", "r²SCAN relaxation in a fixed cell, 6 runs (9 k-points, cell with vacuum): from 15 s (48 atoms, 6 steps) to 29 s (72 atoms, 6 steps) on 16 vCPUs (AMD EPYC), summing to 2.0 min.", "r²SCAN single point, 6 runs (16 k-points, cell with vacuum): from 18 s (48 atoms) to 28 s (72 atoms) on 16 vCPUs (AMD EPYC), summing to 2.3 min.", "r²SCAN single point, 7 runs: from 7 s (12 atoms, 128 k-points) to 49 s (36 atoms, 16 k-points, cell with vacuum) on 4 vCPUs (AMD EPYC), summing to 2.5 min.", "r²SCAN single point with band energies, 3 runs (16 k-points, cell with vacuum): from 52 s to 55 s (both of those: 72 atoms, bands at 16 k-points) on 16 vCPUs (AMD EPYC), summing to 2.7 min.", "r²SCAN single point with band energies (12 atoms, 4×4×4 k-mesh, bands at 1 k-point): 6 s on 4 vCPUs (AMD EPYC).", "HSE06 single point (12 atoms, 4×4×4 k-mesh): 8 s on 16 vCPUs (AMD EPYC).", "HSE06 single point, 3 runs (cell with vacuum): from 3.5 min to 3.9 min (both of those: 48 atoms, 4 k-points) on 16 vCPUs (AMD EPYC), summing to 11 min.", "Together these used 7.8 vCPU-hours.", "These runs were for 3 cuts of its faces together."]}}